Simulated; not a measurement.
{"formula": "Fe4NiPt5", "space_group": "P4/mmm", "property": "magnetic moments under pressure", "method": {"name": "r²SCAN, from cells of slightly less and more volume with the shape and atoms relaxed, at 0 K", "program": "dft", "known_error": "In our tests of r²SCAN on three strongly magnetic metals, the net moment's fall with pressure was within 12% of the measured one in two of them, but three times too small in YFe₂, and in 29 crystals whose d ln m/d ln V was 1 or more, another meta-GGA found no magnetic order in half, and typically differed by a factor of two in the rest."}, "notes": ["The values leave out spin–orbit coupling.", "The remaining notes are on the crystal's structure and ground state.", "r²SCAN puts the magnetic metals Cr, Fe and Co too low in energy beside many of their compounds, so one that has been made can seem unstable, most of all where that element is among its competing phases.", "r²SCAN can give a metal moments that are too large, or that the real one lacks, and can choose the wrong order."], "caution": "Some of these results are doubtful; see the notes after them.", "values": {"log_moment_slope_with_log_volume": 0.46, "hydrostatic_bulk_modulus_GPa": 220}, "structure": {"cell": {"a": 2.723, "c": 18.537}, "sites": [["Fe", "2g", 0, 0, 0.1974], ["Fe", "2g", 0, 0, 0.3992], ["Ni", "1a", 0, 0, 0], ["Pt", "1d", 0.5, 0.5, 0.5], ["Pt", "2h", 0.5, 0.5, 0.0973], ["Pt", "2h", 0.5, 0.5, 0.2983]], "relaxed_in": "r²SCAN", "starting_structure": "a calculated one from the Alexandria database"}, "ground_state": {"method": "r²SCAN", "program": "dft", "energy_above_hull_meV_per_atom": 31, "magnetic_order": "ferromagnetic"}, "notes_on_the_results": {"notes": ["With 2% less and more volume (steps of 0.02 in ln V), and the shape and atoms relaxed, in the same magnetic order, the pressure changes by +4.61 and −4.20 GPa, which is a bulk modulus of 220 GPa. Each 1% of volume changes a by 0.32% and c by 0.35%.", "The integral of the spin density's size, which is 1.69 μB per atom, changes by −0.96% when squeezed and by +0.86% when stretched, so d ln m/d ln V is 0.46. The net moment changes by −0.138 and +0.120 μB per formula unit.", "Its elastic constants didn't settle whether the structure is mechanically stable, and these results are for it with its symmetry kept."]}, "run_times": {"this_property": ["r²SCAN relaxation in a fixed cell, 7 runs (10 atoms, 676 k-points, spin-polarised): from 22 s (1 step) to 45 s (3 steps) on 16 vCPUs (Intel Xeon), summing to 3.9 min."]}}